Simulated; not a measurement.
{"formula": "Y4Si2C", "space_group": "C2/m", "property": "band gap", "method": {"name": "HSE06, without phonons or spin–orbit coupling", "program": "dft", "known_error": "In our tests HSE06 closed several narrow gaps, of up to 0.3 eV, and an optical one of 0.75 eV. A zero can also be false where the real crystal has a lower symmetry."}, "notes": ["The remaining notes are on the crystal's structure and ground state.", "r²SCAN can give a metal moments that are too large, or that the real one lacks, and can choose the wrong order."], "values": {"band_gap_eV": 0.0, "sizes_of_the_largest_moments_within_atomic_spheres_μB": {"Y": 0.14}}, "structure": {"cell": {"a": 11.693, "b": 3.914, "c": 8.228, "beta": 125.36}, "sites": [["Y", "4i", 0.0835, 0, 0.3513], ["Y", "4i", 0.3385, 0, 0.9234], ["Si", "4i", 0.3849, 0, 0.3463], ["C", "2a", 0, 0, 0]], "relaxed_in": "r²SCAN", "starting_structure": "a calculated one from the Alexandria database"}, "ground_state": {"method": "r²SCAN", "program": "dft", "energy_above_hull_meV_per_atom": 71, "band_gap_eV": 0.0, "magnetic_order": "ferromagnetic", "kind_of_order_is_decided_in_this_method": false}, "notes_on_the_results": {"notes": ["Neither spin has a gap at the Fermi level in HSE06."]}, "run_times": {"this_property": ["HSE06 single point with band energies (7 atoms, 108 k-points, bands at 10 k-points, spin-polarised): 29 s on 16 vCPUs (AMD EPYC)."]}}